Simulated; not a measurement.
{"material": "amorphous SiO₂/largely crystalline HfO₂ with an oxide layer of 50% Ce and 50% Gd, at 10.9×10¹⁴ cations/cm²", "family": "thinner and thicker dipole layers between amorphous silica and largely crystalline hafnia", "design": {"dopant": "Ce", "codopant": "Gd", "share": 50, "cations": 12}, "added_cations_1e14_per_cm2": {"Ce": 5.44, "Gd": 5.44}, "method": "Learned potentials made this structure. NEP89 quenched the two films, and PET-MAD relaxed them, and then, with every mass set to 25 u, melted the middle of the stack at 5000 K, held it at 3200 K for 4.5 ps, cooled it to 1400 K in 9 ps and then to 100 K, and relaxed it. r²SCAN in VASP at 420 eV (PAW, Γ point, dipole correction) then relaxed it for up to 12 steps, towards 0.12 eV/Å. Atoms tagged 0 stayed where the potentials put them, and those tagged 2 moved as one body. A threshold shift is the vacuum step of a blank, which is the same stack with a layer of HfO₂, less this stack's. The learned potential is poor for open 4f shells, so it melted Y in place of Gd, and only the DFT relaxation tells the two apart. There Gd is trivalent, with its 4f electrons held in the core, so their levels are left out of the gap. Our DFT code has no PAW file of Eu, Gd or Yb with 4f in the core, so VASP calculated these cells. The undoped ones are our DFT code's. The blank's layer has as many cations as this one. What HSE06 adds to the blank is taken from a blank with eight. No cell was tested for whether bonds still join the silica to the hafnia.", "check_against_measurements": "At this dose the method failed its check. With La, Al and Y, mean shifts from the blank were 0.37 V off, where predicting no shift gives 0.29, though the three came out in the measured order. From the stack with no layer, which wasn't the check's zero, they were 0.20 V off. The measured values were interpolated or scaled from other doses, and the other elements and quantities are unchecked at this one. No measured shift was compared for Ce. Measured with Gd alone, in other stacks: about −0.35 V from a cap of unknown dose, though +0.11 V without the gate's silicon overlayer (Caraveo-Frescas et al., Applied Physics Letters, 2012).", "limits": "There is no silicon channel, gate metal or fixed charge, and the layer was put at the interface by hand. The potentials have no explicit long-range electrostatics. PET-MAD's energies favour large dipoles more than r²SCAN's do, so it probably exaggerates differences between layers. The slab's free faces can set its gap. The melt's height is fixed by an assumed volume for each oxide, which the added thickness mostly repeats.", "note": "This is one small glass. Its step scatters from glass to glass by 0.6 to 1.2 V, depending on the layer, so only the mean of many is a prediction. A state's shares are of its weight inside VASP's PAW spheres, and another division would give other shares.", "zero_of_the_shifts": "The blank only adds HfO₂ to HfO₂, which should shift nothing, yet its vacuum step lies 0.41 ± 0.05 V from that of the stack with no layer, for an unknown cause. So the zero of these shifts is unsure by about that much, and those from the blank were mostly more negative than the measured ones.", "threshold_shift_of_all_cells_V": {"mean": -0.702, "standard_error": 0.07, "cells": 125, "mean_from_the_stack_with_no_layer": -0.285}, "r2SCAN": {"vacuum_step_hafnia_less_silica_eV": -0.86, "slab_gap_eV": 1.534, "highest_filled_state_shares": {"Si": 0.01, "O": 0.93, "Hf": 0.0, "Gd": 0.05, "Ce": 0.01}, "lowest_empty_state_shares": {"Si": 0.0, "O": 0.02, "Hf": 0.0, "Gd": 0.0, "Ce": 0.98}, "threshold_shift_V": -0.937, "largest_force_left_eV_per_angstrom": 0.282, "dopants": {"Ce": {"effective_coordination_number": 4.99, "oxygen_bond_angstrom": 2.239, "share_of_its_oxygens_on_Si": 0.38, "share_of_its_oxygens_on_Hf": 0.42}, "Gd": {"effective_coordination_number": 5.54, "oxygen_bond_angstrom": 2.294, "share_of_its_oxygens_on_Si": 0.6, "share_of_its_oxygens_on_Hf": 0.33}}, "Si_O_Si_bridges": 37, "oxygens_on_one_Si": 22, "O_O_bonds": 0}, "structure_from_the_learned_potentials": {"cell_angstrom": [10.5, 10.5, 32.0], "elements": "Si O Si O O O O Si Si Si O Si Si O O O O O Si O O O Si Si O O Si O O Si Si O Si O O O O O Si O O Si O O O O O Si Si O O O O Si Si O O O O O O Si Si O O O O Si O Si O O O Hf Hf O Hf Hf O Hf Hf O O O O O O O O O Hf Hf Hf O O O O O O O Hf Hf Hf Hf O O O O Hf O O O Hf O O Hf O O O O O Hf O O O O O Hf O O O O Hf O Hf Hf Hf Hf O O O O O Hf Gd O O O O O Ce O O Ce O Gd Gd O O Ce O O Gd O O Gd O O Gd Ce O Ce O Ce O O O", "tags": "111110010000110110011101010101100001001110000101001011000001110010111011222111211211211111222111121211121212111112122212112122121112111112111221111111111111111111111111111111111", "positions_angstrom": [[6.572, 6.665, 10.237], [9.237, 9.899, 20.429], [0.187, 5.252, 10.151], [4.73, 3.661, 13.647], [7.13, 0.334, 10.159], [4.228, 0.771, 6.446], [3.615, 0.023, 8.801], [7.435, 2.625, 16.874], [8.544, 1.323, 6.562], [1.654, 8.799, 7.066], [7.317, 7.693, 6.544], [6.32, 3.353, 6.598], [5.738, 0.532, 10.995], [7.226, 3.029, 10.401], [10.498, 6.438, 8.988], [7.975, 3.811, 12.858], [9.668, 0.096, 10.477], [3.289, 8.769, 6.897], [4.272, 9.977, 7.416], [7.064, 7.939, 11.106], [4.936, 6.801, 10.027], [8.631, 0.959, 12.869], [1.027, 1.058, 6.278], [5.866, 2.941, 9.588], [3.034, 5.487, 8.463], [4.932, 1.745, 10.142], [7.544, 6.204, 7.186], [7.396, 6.944, 13.54], [8.376, 9.32, 8.426], [9.54, 10.432, 12.118], [7.965, 4.154, 11.312], [3.107, 3.1, 7.572], [0.102, 6.146, 7.408], [7.594, 2.522, 6.014], [7.888, 10.376, 6.146], [0.557, 0.115, 12.717], [9.104, 5.886, 6.879], [1.35, 9.315, 8.608], [4.061, 10.09, 15.962], [2.327, 5.267, 15.59], [6.657, 9.398, 13.293], [2.081, 4.222, 8.108], [1.308, 1.248, 7.883], [0.946, 4.78, 7.1], [2.177, 1.953, 5.499], [9.289, 4.478, 10.457], [8.712, 1.345, 8.207], [7.644, 8.25, 12.666], [7.343, 9.203, 7.146], [6.665, 4.953, 6.606], [9.144, 8.874, 12.497], [1.139, 9.95, 6.019], [4.824, 9.755, 11.096], [3.927, 5.516, 9.861], [8.544, 0.18, 9.33], [5.803, 9.532, 7.538], [6.145, 2.661, 8.077], [0.892, 7.412, 6.758], [7.179, 6.339, 8.765], [0.685, 7.153, 14.492], [1.215, 4.054, 9.512], [9.072, 8.764, 19.196], [2.012, 0.276, 8.994], [4.918, 3.121, 5.761], [0.607, 5.989, 11.47], [10.025, 1.533, 5.917], [1.899, 0.667, 10.549], [2.073, 0.115, 12.08], [4.907, 4.208, 9.777], [3.613, 2.255, 6.272], [3.221, 5.222, 11.272], [2.51, 9.12, 12.541], [2.117, 9.717, 24.652], [9.123, 8.045, 25.782], [0.384, 5.609, 24.174], [9.165, 1.633, 21.773], [9.136, 2.709, 23.57], [5.071, 4.454, 17.294], [9.132, 4.619, 24.679], [4.056, 5.838, 20.119], [5.744, 8.126, 22.073], [7.373, 6.8, 25.91], [2.206, 9.861, 20.701], [7.317, 1.156, 23.405], [5.621, 1.653, 25.356], [0.384, 9.114, 22.236], [4.04, 3.912, 19.302], [0.366, 6.512, 22.23], [6.055, 2.502, 17.79], [3.61, 3.046, 16.834], [3.864, 0.318, 25.189], [7.365, 0.317, 25.2], [5.62, 8.054, 25.775], [3.874, 3.659, 23.188], [3.84, 1.097, 23.351], [10.209, 10.119, 15.705], [5.638, 1.875, 21.7], [3.875, 9.24, 26.492], [3.873, 8.923, 22.38], [9.123, 1.649, 25.372], [0.44, 0.625, 21.349], [3.733, 6.79, 15.714], [3.9, 0.374, 21.428], [3.884, 5.612, 24.172], [3.668, 6.223, 22.144], [2.122, 1.653, 25.354], [5.594, 7.139, 20.292], [2.112, 7.146, 23.975], [7.277, 5.726, 20.315], [2.481, 7.189, 20.072], [7.564, 9.059, 22.354], [0.156, 1.966, 19.565], [2.127, 2.694, 23.536], [5.634, 4.626, 24.669], [2.113, 7.848, 16.655], [0.362, 0.315, 25.199], [5.614, 7.145, 23.97], [3.873, 6.798, 25.913], [5.746, 4.58, 21.059], [0.369, 9.235, 26.5], [7.933, 9.336, 18.223], [7.465, 0.469, 21.449], [7.363, 9.238, 26.501], [7.414, 6.463, 22.254], [2.132, 4.623, 24.671], [0.374, 6.794, 25.919], [7.407, 3.686, 23.198], [7.388, 5.61, 24.172], [0.381, 3.685, 23.124], [5.679, 9.88, 20.905], [5.434, 5.766, 15.83], [5.622, 9.718, 24.64], [5.735, 2.852, 19.926], [1.592, 0.429, 18.123], [9.863, 3.838, 19.123], [9.282, 7.89, 22.082], [5.641, 2.75, 23.608], [2.119, 8.049, 25.781], [6.507, 4.845, 18.647], [0.013, 8.584, 18.479], [0.509, 1.123, 23.36], [9.126, 7.142, 23.974], [9.117, 9.713, 24.655], [2.107, 7.88, 21.978], [1.867, 5.772, 13.107], [5.383, 0.469, 15.748], [6.934, 3.586, 15.7], [8.668, 7.421, 20.094], [1.94, 3.609, 13.305], [3.851, 6.602, 13.7], [0.913, 6.017, 17.164], [5.745, 1.4, 12.382], [2.945, 1.208, 12.881], [10.058, 0.761, 17.397], [6.884, 5.417, 11.228], [6.548, 5.014, 13.981], [4.625, 8.487, 12.782], [0.853, 2.485, 16.637], [2.654, 0.288, 15.532], [3.828, 3.011, 12.035], [4.266, 1.306, 19.553], [4.19, 9.602, 17.534], [6.164, 0.146, 18.025], [8.766, 2.935, 17.729], [1.301, 4.386, 18.83], [2.3, 8.952, 18.621], [7.183, 1.368, 19.676], [4.101, 8.741, 15.021], [6.948, 1.008, 14.117], [2.373, 2.674, 15.138], [2.168, 1.838, 21.483], [2.373, 2.396, 18.749], [3.892, 6.054, 17.898], [1.19, 9.054, 14.69], [8.739, 4.438, 20.568], [9.639, 5.488, 17.862], [7.804, 1.11, 16.391]]}, "structure_after_r2SCAN": {"cell_angstrom": [10.5, 10.5, 32.0], "elements": "Si O Si O O O O Si Si Si O Si Si O O O O O Si O O O Si Si O O Si O O Si Si O Si O O O O O Si O O Si O O O O O Si Si O O O O Si Si O O O O O O Si Si O O O O Si O Si O O O Hf Hf O Hf Hf O Hf Hf O O O O O O O O O Hf Hf Hf O O O O O O O Hf Hf Hf Hf O O O O Hf O O O Hf O O Hf O O O O O Hf O O O O O Hf O O O O Hf O Hf Hf Hf Hf O O O O O Hf Gd O O O O O Ce O O Ce O Gd Gd O O Ce O O Gd O O Gd O O Gd Ce O Ce O Ce O O O", "tags": "111110010000110110011101010101100001001110000101001011000001110010111011222111211211211111222111121211121212111112122212112122121112111112111221111111111111111111111111111111111", "positions_angstrom": [[6.591, 6.716, 10.226], [9.904, 10.385, 20.27], [0.245, 5.295, 10.184], [4.892, 3.574, 13.824], [7.14, 0.374, 10.164], [4.228, 0.771, 6.446], [3.615, 0.023, 8.801], [7.91, 2.968, 16.794], [8.544, 1.323, 6.562], [1.654, 8.799, 7.066], [7.317, 7.693, 6.544], [6.32, 3.353, 6.598], [5.766, 0.621, 11.011], [7.254, 3.109, 10.325], [10.498, 6.438, 8.988], [7.925, 3.756, 12.818], [9.72, 0.142, 10.428], [3.289, 8.769, 6.897], [4.272, 9.977, 7.416], [7.092, 8.022, 11.04], [4.959, 6.857, 10.008], [8.888, 1.11, 12.83], [1.027, 1.058, 6.278], [5.865, 2.993, 9.568], [3.034, 5.487, 8.463], [4.926, 1.823, 10.154], [7.544, 6.204, 7.186], [7.373, 7.189, 13.478], [8.376, 9.32, 8.426], [9.693, 10.5, 12.073], [7.977, 4.185, 11.284], [3.107, 3.1, 7.572], [0.102, 6.146, 7.408], [7.594, 2.522, 6.014], [7.888, 10.376, 6.146], [0.713, 0.056, 12.682], [9.104, 5.886, 6.879], [1.35, 9.315, 8.608], [4.554, 10.301, 15.925], [2.654, 5.551, 15.711], [6.808, 9.69, 13.075], [2.081, 4.222, 8.108], [1.308, 1.248, 7.883], [0.946, 4.78, 7.1], [2.177, 1.953, 5.499], [9.339, 4.545, 10.524], [8.712, 1.345, 8.207], [7.728, 8.457, 12.571], [7.343, 9.203, 7.146], [6.665, 4.953, 6.606], [9.252, 8.949, 12.393], [1.139, 9.95, 6.019], [4.753, 9.918, 11.122], [3.951, 5.57, 9.841], [8.544, 0.18, 9.33], [5.803, 9.532, 7.538], [6.145, 2.661, 8.077], [0.892, 7.412, 6.758], [7.179, 6.339, 8.765], [0.865, 7.366, 14.709], [1.239, 4.077, 9.534], [9.624, 9.154, 19.155], [2.012, 0.276, 8.994], [4.918, 3.121, 5.761], [0.72, 6.034, 11.494], [10.025, 1.533, 5.917], [1.949, 0.65, 10.548], [2.237, 0.12, 12.062], [4.952, 4.286, 9.742], [3.613, 2.255, 6.272], [3.308, 5.287, 11.29], [2.702, 9.163, 12.655], [2.725, 10.171, 24.603], [9.731, 8.499, 25.733], [0.992, 6.063, 24.125], [9.772, 2.044, 21.773], [9.735, 3.171, 23.54], [5.448, 4.817, 17.441], [9.74, 5.073, 24.63], [4.642, 6.305, 20.163], [6.392, 8.587, 22.041], [7.982, 7.254, 25.861], [2.806, 10.278, 20.731], [7.914, 1.616, 23.369], [6.229, 2.107, 25.307], [0.943, 9.565, 22.192], [4.52, 4.359, 19.407], [0.98, 6.962, 22.202], [6.548, 2.947, 17.747], [4.024, 3.39, 16.987], [4.472, 0.772, 25.14], [7.973, 0.771, 25.152], [6.228, 8.508, 25.726], [4.475, 4.098, 23.173], [4.397, 1.536, 23.301], [10.693, 10.517, 15.745], [6.234, 2.308, 21.689], [4.484, 9.694, 26.443], [4.517, 9.363, 22.349], [9.732, 2.103, 25.323], [1.023, 1.046, 21.323], [4.101, 7.015, 15.782], [4.505, 0.791, 21.398], [4.492, 6.066, 24.123], [4.269, 6.669, 22.138], [2.73, 2.107, 25.305], [6.192, 7.582, 20.287], [2.72, 7.6, 23.926], [7.841, 6.156, 20.285], [3.074, 7.634, 20.124], [8.214, 9.535, 22.276], [0.63, 2.428, 19.555], [2.731, 3.15, 23.511], [6.242, 5.08, 24.62], [2.525, 8.147, 16.623], [0.971, 0.769, 25.15], [6.222, 7.6, 23.921], [4.481, 7.252, 25.864], [6.333, 5.018, 21.071], [0.977, 9.689, 26.452], [8.449, 9.736, 18.235], [8.063, 0.944, 21.41], [7.971, 9.692, 26.452], [8.01, 6.916, 22.212], [2.741, 5.077, 24.622], [0.982, 7.248, 25.87], [8.017, 4.14, 23.179], [7.996, 6.064, 24.123], [0.987, 4.133, 23.096], [6.295, 10.334, 20.862], [5.772, 5.916, 15.842], [6.23, 10.172, 24.591], [6.299, 3.289, 19.928], [2.051, 0.83, 18.247], [10.275, 4.24, 19.076], [9.887, 8.288, 22.059], [6.259, 3.218, 23.58], [2.728, 8.503, 25.732], [6.969, 5.238, 18.674], [0.508, 8.858, 18.346], [1.152, 1.569, 23.311], [9.734, 7.596, 23.925], [9.725, 10.167, 24.606], [2.715, 8.368, 21.979], [2.021, 5.961, 13.179], [5.781, 0.797, 15.671], [7.486, 3.728, 15.447], [9.228, 7.856, 20.098], [2.229, 3.797, 13.424], [4.131, 6.664, 13.761], [1.077, 6.44, 17.002], [5.829, 1.575, 12.338], [3.013, 1.302, 12.836], [10.48, 1.163, 17.474], [6.916, 5.482, 11.261], [6.583, 5.208, 13.908], [4.897, 8.538, 12.762], [1.293, 2.756, 16.617], [3.094, 0.455, 15.574], [3.921, 3.107, 12.07], [4.86, 1.723, 19.534], [4.708, 9.857, 17.505], [6.637, 0.528, 18.04], [9.257, 3.356, 17.608], [1.659, 4.81, 18.668], [2.798, 9.295, 18.603], [7.778, 1.867, 19.65], [4.586, 8.914, 15.03], [7.218, 1.637, 14.011], [2.876, 2.863, 15.249], [2.744, 2.295, 21.363], [2.838, 2.815, 18.889], [4.42, 6.506, 17.945], [1.522, 9.328, 14.775], [9.254, 4.84, 20.59], [9.883, 5.948, 17.95], [8.238, 1.406, 16.464]]}, "run_times": ["melt and quench of 2 cells with the learned potential PET-MAD, 64 runs (177 atoms): 2,506 to 5,642 s each on 4 vCPUs (AMD EPYC, Intel Xeon).", "r²SCAN relaxation in VASP, 128 runs (177 atoms): 2,319 to 20,330 s each on 16 vCPUs (AMD EPYC, Intel Xeon).", "HSE06 single point in VASP, 4 runs (177 atoms): 1,984 to 5,320 s each on 16 vCPUs (AMD EPYC)."]}